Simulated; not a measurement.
{"formula": "Ba2FeRhO6", "space_group": "Fm-3m", "property": "magnetic moments under pressure", "method": {"name": "r²SCAN+U (U = 2.5 eV on Fe), from cells of slightly less and more volume with the shape and atoms relaxed, at 0 K", "program": "dft", "known_error": "In our tests of r²SCAN on three strongly magnetic metals, the net moment's fall with pressure was within 12% of the measured one in two of them, but three times too small in YFe₂, and in 29 crystals whose d ln m/d ln V was 1 or more, another meta-GGA found no magnetic order in half, and typically differed by a factor of two in the rest."}, "notes": ["The remaining notes are on the crystal's structure and ground state.", "r²SCAN+U can choose the wrong magnetic order, or give one to a crystal that really has none."], "caution": "The crystal's structure or ground state is in some doubt; see the notes after the results.", "structure": {"cell": {"a": 8.019}, "sites": [["Ba", "8c", 0.25, 0.25, 0.25], ["Fe", "4a", 0, 0, 0], ["Rh", "4b", 0.5, 0.5, 0.5], ["O", "24e", 0.2531, 0, 0]], "relaxed_in": "r²SCAN+U (U = 2.5 eV on Fe)", "starting_structure": "a calculated one from the Alexandria database"}, "values": {"log_moment_slope_with_log_volume": 0.03, "hydrostatic_bulk_modulus_GPa": 162}, "ground_state": {"method": "r²SCAN+U", "program": "dft", "energy_above_hull_meV_per_atom": 9, "magnetic_order": "ferromagnetic"}, "notes_on_the_results": {"notes": ["With 2% less and more volume (steps of 0.02 in ln V), and the shape and atoms relaxed, in the same magnetic order, the pressure changes by +3.38 and −3.08 GPa, which is a bulk modulus of 162 GPa.", "The integral of the spin density's size, which is 0.71 μB per atom, changes by −0.05% when squeezed and by +0.05% when stretched, so d ln m/d ln V is 0.03. The net moment doesn't change.", "The remaining notes are on the crystal's structure and ground state.", "The Rh ions lie on a symmetry axis and, by a rough count from the net moment, may have their d level partly filled. Uniform strains that split it led to no clearly lower state, but no run started from a Jahn–Teller distortion that alternates from ion to ion. So r²SCAN+U could have missed a gap that needs such a distortion, or an order of the orbitals or charges.", "The crystal comes out as a metal with its U, which suits insulators: a U favours moments, and an order of charges or orbitals that would open a gap can be missed.", "The ground state leaves out spin–orbit coupling, which is strong on Rh, and can change or remove the moments, and with them the order and any gap."]}, "run_times": {"this_property": ["r²SCAN+U relaxation in a fixed cell, 3 runs (10 atoms, 9×9×9 k-mesh, spin-polarised): from 12 s (2 steps) to 16 s (3 steps) on 16 vCPUs (AMD EPYC), summing to 41 s."]}}